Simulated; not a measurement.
{"material": "amorphous SiO₂/largely crystalline HfO₂ with an oxide layer of 50% Mg and 50% Zr", "family": "dipole layers between amorphous silica and largely crystalline hafnia", "design": {"dopant": "Zr", "codopant": "Mg", "share": 50}, "added_cations_1e14_per_cm2": {"Mg": 3.63, "Zr": 3.63}, "method": "Learned potentials made this structure. NEP89 quenched the two films, and PET-MAD relaxed them, and then, with every mass set to 25 u, melted the middle of the stack at 5000 K, held it at 3200 K for 4.5 ps, cooled it to 1400 K in 9 ps and then to 100 K, and relaxed it. r²SCAN at 500 eV (PAW, Γ point, dipole correction) then relaxed it for up to 12 steps, towards 0.12 eV/Å. Atoms tagged 0 stayed where the potentials put them, and those tagged 2 moved as one body. The undoped stacks' and crystalline oxides' values were calculated beforehand in the DFT code, with the same PAW files. A threshold shift is the vacuum step of a blank, which is the same stack with a layer of HfO₂, less this stack's.", "check_against_measurements": "This method missed its check: for six elements, differences between mean shifts were 0.32 V off, where 0.25 was allowed and predicting no change gives 0.44. That supports a large change's direction, and not its size. The other quantities are unchecked. No measured shift was compared for Zr.", "limits": "There is no silicon channel, gate metal or fixed charge, and the layer was put at the interface by hand. The potentials have no explicit long-range electrostatics. PET-MAD's energies favour large dipoles more than r²SCAN's do, so it probably exaggerates differences between layers. The slab's free faces can set its gap. The melt's height is fixed by an assumed volume for each oxide, which the added thickness mostly repeats.", "note": "This is one small glass. Its step scatters from glass to glass by 0.6 to 1.2 V, depending on the layer, so only the mean of many is a prediction. A state's shares are as the DFT code divides it among the atoms, and another division would give other shares.", "zero_of_the_shifts": "The blank only adds HfO₂ to HfO₂, which should shift nothing, yet its vacuum step lies 0.26 ± 0.05 V from that of the stack with no layer, for an unknown cause. So the zero of these shifts is unsure by about that much, and those from the blank were mostly more negative than the measured ones. This layer's mean shift is negative from the blank and positive from the stack with no layer, so the calculation doesn't show which way it moves a threshold.", "threshold_shift_of_all_cells_V": {"mean": -0.186, "standard_error": 0.068, "cells": 127, "mean_from_the_stack_with_no_layer": 0.075}, "r2SCAN": {"vacuum_step_hafnia_less_silica_eV": -1.51, "slab_gap_eV": 4.177, "highest_filled_state_shares": {"O": 0.94, "Si": 0.05, "Hf": 0.0, "Mg": 0.01, "Zr": 0.0}, "lowest_empty_state_shares": {"O": 0.39, "Si": 0.0, "Hf": 0.6, "Mg": 0.0, "Zr": 0.01}, "threshold_shift_V": 0.776, "largest_force_left_eV_per_angstrom": 0.092, "dopants": {"Mg": {"effective_coordination_number": 4.57, "oxygen_bond_angstrom": 2.046, "share_of_its_oxygens_on_Si": 0.35, "share_of_its_oxygens_on_Hf": 0.65}, "Zr": {"effective_coordination_number": 5.44, "oxygen_bond_angstrom": 2.103, "share_of_its_oxygens_on_Si": 0.3, "share_of_its_oxygens_on_Hf": 0.74}}, "Si_O_Si_bridges": 44, "oxygens_on_one_Si": 8, "O_O_bonds": 0}, "structure_from_the_learned_potentials": {"cell_angstrom": [10.5, 10.5, 29.0], "elements": "O O Si O O O O O O O Si O O O Si Si O O Si Si O O Si Si O O Si O Si Si O Si Si Si Si Si O Si Si O Si O Si O O O O O Si O O O O O O Si O O O O O O O Si O O Si O O O O O O Hf Hf Hf O O O Hf O O O O O Hf O O O Hf Hf Hf O O O Hf O O O O O Hf O O O O O O O Hf O O O O Hf O Hf O O Hf Hf O O O Hf O O O O O Hf O Hf Hf Hf Hf O Hf O O O Hf O Hf Mg O O O O O Mg Zr Zr O Zr Mg O O Mg O O O O Zr", "tags": "10100010110100101111011010000011100011111111101011110000100000100001011122112221211122111112122221211212212122121111121221112222222111121112222111111111111111111111", "positions_angstrom": [[8.557, 8.702, 10.396], [10.096, 2.97, 6.405], [1.085, 10.095, 11.584], [10.276, 7.886, 8.528], [8.275, 9.634, 7.884], [0.673, 5.413, 7.646], [0.522, 5.86, 9.976], [6.567, 9.819, 5.74], [10.314, 9.378, 12.251], [1.102, 1.156, 12.009], [7.968, 6.648, 6.754], [6.264, 6.045, 13.894], [10.433, 0.871, 7.949], [6.603, 4.826, 8.746], [5.121, 6.11, 12.72], [10.237, 1.318, 6.394], [2.151, 9.166, 17.657], [4.534, 0.454, 16.252], [6.438, 10.15, 12.897], [3.552, 3.396, 12.694], [8.426, 7.992, 5.898], [3.843, 0.559, 10.583], [6.347, 2.512, 12.622], [3.906, 7.888, 8.304], [2.093, 3.183, 13.332], [9.047, 0.356, 5.77], [1.273, 0.52, 8.78], [5.052, 3.951, 6.924], [8.095, 9.594, 6.272], [8.754, 8.41, 8.836], [6.48, 3.538, 11.362], [3.919, 9.526, 11.1], [3.318, 1.983, 10.07], [2.573, 0.771, 6.24], [4.541, 2.48, 7.375], [5.128, 10.182, 6.405], [2.498, 9.339, 11.893], [0.69, 2.62, 12.624], [8.966, 8.482, 11.965], [4.849, 2.357, 17.759], [6.846, 4.887, 10.435], [4.045, 7.292, 13.188], [3.002, 7.42, 14.499], [3.32, 3.164, 11.13], [4.923, 3.957, 15.816], [2.347, 10.496, 7.676], [6.777, 1.039, 12.1], [4.578, 6.407, 8.155], [9.977, 4.562, 10.223], [0.074, 3.589, 11.429], [5.898, 6.028, 11.25], [8.454, 5.069, 10.613], [7.896, 7.128, 8.323], [5.435, 1.147, 7.087], [3.135, 2.264, 6.579], [9.962, 4.317, 7.367], [5.212, 9.441, 12.073], [4.354, 2.448, 8.981], [2.32, 7.533, 8.065], [6.473, 6.124, 6.396], [8.878, 5.3, 6.644], [1.109, 0.936, 5.56], [4.038, 8.507, 9.824], [0.96, 6.769, 8.54], [9.624, 3.639, 8.814], [4.681, 8.892, 7.29], [5.628, 5.337, 7.547], [1.846, 1.886, 9.421], [3.78, 10.468, 5.481], [9.076, 7.047, 12.588], [4.097, 7.32, 15.79], [0.944, 9.99, 9.958], [5.838, 5.711, 21.509], [7.093, 2.209, 23.09], [8.842, 3.987, 17.935], [5.96, 2.232, 19.431], [8.561, 5.713, 21.695], [5.839, 2.21, 21.508], [5.801, 0.46, 23.465], [3.355, 7.488, 18.182], [5.799, 7.466, 23.464], [4.718, 9.057, 17.925], [4.137, 4.852, 12.903], [6.907, 7.595, 15.85], [0.546, 3.962, 23.456], [9.677, 7.461, 21.983], [4.674, 0.466, 19.758], [9.955, 7.531, 19.912], [7.265, 3.829, 19.263], [3.352, 0.468, 17.955], [8.74, 0.432, 17.784], [7.095, 9.208, 23.09], [7.214, 0.624, 19.288], [3.313, 2.212, 21.704], [5.842, 9.206, 21.506], [9.676, 3.961, 21.982], [0.547, 0.461, 23.457], [7.178, 7.4, 19.148], [8.563, 9.21, 21.696], [4.774, 3.983, 19.868], [7.477, 1.963, 16.738], [4.425, 7.464, 21.994], [9.735, 5.794, 17.926], [8.243, 7.459, 23.513], [2.988, 3.961, 23.516], [4.587, 5.763, 17.831], [5.8, 3.964, 23.465], [1.656, 6.51, 17.403], [8.24, 3.961, 23.508], [1.838, 9.21, 23.09], [10.079, 3.97, 19.757], [0.546, 7.461, 23.457], [1.864, 3.967, 16.399], [9.952, 2.202, 17.918], [6.022, 5.656, 19.362], [2.254, 4.679, 19.222], [0.763, 2.026, 19.459], [0.589, 5.705, 21.5], [7.207, 5.496, 17.314], [1.839, 5.709, 23.089], [7.095, 5.711, 23.09], [2.034, 7.544, 19.705], [1.889, 0.276, 19.591], [7.378, 9.389, 17.526], [9.676, 0.462, 21.984], [3.311, 9.214, 21.704], [2.987, 0.462, 23.519], [3.312, 5.713, 21.703], [0.586, 2.209, 21.502], [8.242, 0.46, 23.512], [4.427, 0.462, 21.995], [9.873, 0.392, 19.731], [8.34, 7.47, 17.326], [0.727, 9.122, 19.401], [6.147, 9.239, 19.329], [4.428, 3.964, 21.993], [1.916, 6.218, 14.576], [3.34, 3.941, 17.748], [2.468, 2.271, 18.448], [0.588, 9.206, 21.502], [8.559, 2.21, 21.696], [1.84, 2.211, 23.088], [2.985, 7.461, 23.517], [0.719, 5.883, 19.394], [8.712, 2.305, 15.019], [9.689, 0.496, 15.881], [1.819, 0.841, 16.394], [7.717, 9.131, 12.868], [2.132, 8.783, 14.741], [7.064, 2.768, 14.064], [5.68, 9.268, 16.037], [0.853, 9.704, 16.027], [5.671, 2.001, 15.706], [9.537, 7.093, 15.66], [0.579, 5.634, 15.947], [0.732, 2.435, 15.856], [9.986, 9.129, 17.674], [9.63, 3.956, 16.011], [8.047, 7.161, 14.192], [6.181, 10.475, 14.46], [10.304, 2.424, 13.934], [4.717, 7.377, 19.852], [4.758, 2.387, 13.201], [5.668, 5.832, 15.916]]}, "structure_after_r2SCAN": {"cell_angstrom": [10.5, 10.5, 29.0], "elements": "O O Si O O O O O O O Si O O O Si Si O O Si Si O O Si Si O O Si O Si Si O Si Si Si Si Si O Si Si O Si O Si O O O O O Si O O O O O O Si O O O O O O O Si O O Si O O O O O O Hf Hf Hf O O O Hf O O O O O Hf O O O Hf Hf Hf O O O Hf O O O O O Hf O O O O O O O Hf O O O O Hf O Hf O O Hf Hf O O O Hf O O O O O Hf O Hf Hf Hf Hf O Hf O O O Hf O Hf Mg O O O O O Mg Zr Zr O Zr Mg O O Mg O O O O Zr", "tags": "10100010110100101111011010000011100011111111101011110000100000100001011122112221211122111112122221211212212122121111121221112222222111121112222111111111111111111111", "positions_angstrom": [[8.582, 8.804, 10.366], [10.096, 2.97, 6.405], [1.133, 10.119, 11.553], [10.276, 7.886, 8.528], [8.275, 9.634, 7.884], [0.673, 5.413, 7.646], [0.535, 5.879, 9.966], [6.567, 9.819, 5.74], [10.352, 9.455, 12.257], [1.203, 1.183, 11.941], [7.968, 6.648, 6.754], [6.211, 6.202, 13.637], [10.433, 0.871, 7.949], [6.603, 4.826, 8.746], [5.06, 6.188, 12.483], [10.237, 1.318, 6.394], [2.054, 9.283, 17.285], [4.418, 0.586, 15.847], [6.512, 10.23, 12.759], [3.558, 3.439, 12.617], [8.426, 7.992, 5.898], [3.858, 0.574, 10.565], [6.357, 2.548, 12.448], [3.906, 7.888, 8.304], [2.114, 3.213, 13.285], [9.047, 0.356, 5.77], [1.273, 0.52, 8.78], [5.052, 3.951, 6.924], [8.095, 9.594, 6.272], [8.754, 8.41, 8.836], [6.442, 3.582, 11.224], [3.954, 9.54, 11.069], [3.304, 1.983, 10.046], [2.573, 0.771, 6.24], [4.541, 2.48, 7.375], [5.128, 10.182, 6.405], [2.533, 9.355, 11.846], [0.742, 2.641, 12.523], [9.032, 8.547, 11.904], [4.77, 2.449, 17.394], [6.868, 4.931, 10.37], [3.93, 7.339, 12.845], [2.871, 7.489, 14.152], [3.277, 3.194, 11.072], [4.85, 4.078, 15.506], [2.347, 10.496, 7.676], [6.816, 1.09, 11.907], [4.578, 6.407, 8.155], [9.987, 4.589, 10.195], [0.124, 3.614, 11.359], [5.872, 6.086, 11.056], [8.469, 5.092, 10.599], [7.896, 7.128, 8.323], [5.435, 1.147, 7.087], [3.135, 2.264, 6.579], [9.962, 4.317, 7.367], [5.269, 9.474, 12.019], [4.354, 2.448, 8.981], [2.32, 7.533, 8.065], [6.473, 6.124, 6.396], [8.878, 5.3, 6.644], [1.109, 0.936, 5.56], [4.068, 8.507, 9.813], [0.96, 6.769, 8.54], [9.624, 3.639, 8.814], [4.681, 8.892, 7.29], [5.628, 5.337, 7.547], [1.837, 1.893, 9.396], [3.78, 10.468, 5.481], [9.12, 7.09, 12.46], [3.953, 7.362, 15.438], [0.953, 9.976, 9.942], [5.754, 5.846, 21.1], [7.009, 2.344, 22.681], [8.738, 4.089, 17.56], [5.913, 2.35, 19.04], [8.477, 5.849, 21.286], [5.755, 2.345, 21.099], [5.717, 0.596, 23.056], [3.256, 7.618, 17.792], [5.715, 7.601, 23.055], [4.626, 9.18, 17.524], [4.157, 4.89, 12.774], [6.808, 7.712, 15.604], [0.462, 4.097, 23.047], [9.594, 7.597, 21.574], [4.585, 0.588, 19.362], [9.858, 7.667, 19.494], [7.194, 3.958, 18.942], [3.243, 0.578, 17.541], [8.66, 0.554, 17.472], [7.011, 9.343, 22.681], [7.134, 0.736, 18.974], [3.23, 2.348, 21.295], [5.758, 9.342, 21.098], [9.592, 4.097, 21.573], [0.463, 0.596, 23.048], [7.086, 7.525, 18.81], [8.479, 9.346, 21.287], [4.678, 4.101, 19.446], [7.422, 2.168, 16.525], [4.341, 7.6, 21.585], [9.626, 5.906, 17.561], [8.159, 7.595, 23.104], [2.904, 4.097, 23.107], [4.498, 5.904, 17.487], [5.716, 4.099, 23.056], [1.522, 6.676, 17.047], [8.156, 4.097, 23.1], [1.754, 9.346, 22.681], [9.987, 4.074, 19.355], [0.462, 7.597, 23.048], [1.806, 4.177, 16.08], [9.941, 2.324, 17.469], [5.955, 5.776, 18.984], [2.156, 4.786, 18.852], [0.698, 2.178, 19.054], [0.505, 5.841, 21.091], [7.111, 5.589, 17.002], [1.755, 5.845, 22.68], [7.011, 5.847, 22.681], [1.952, 7.665, 19.338], [1.806, 0.424, 19.2], [7.292, 9.528, 17.213], [9.592, 0.598, 21.575], [3.227, 9.349, 21.295], [2.903, 0.598, 23.11], [3.228, 5.848, 21.294], [0.502, 2.345, 21.093], [8.158, 0.596, 23.102], [4.343, 0.598, 21.586], [9.801, 0.556, 19.343], [8.296, 7.622, 17.051], [0.675, 9.25, 19.017], [6.033, 9.366, 18.962], [4.344, 4.099, 21.584], [1.77, 6.305, 14.17], [3.297, 4.067, 17.41], [2.374, 2.388, 17.994], [0.504, 9.342, 21.093], [8.475, 2.346, 21.287], [1.756, 2.346, 22.679], [2.902, 7.597, 23.108], [0.635, 6.009, 18.991], [8.688, 2.318, 14.786], [9.466, 0.497, 15.545], [1.668, 0.911, 16.01], [7.767, 9.186, 12.796], [2.02, 8.851, 14.43], [7.075, 2.868, 13.856], [5.65, 9.419, 15.75], [0.685, 9.781, 15.651], [5.608, 2.131, 15.415], [9.473, 7.31, 15.369], [0.456, 5.773, 15.584], [0.736, 2.611, 15.598], [9.893, 9.249, 17.349], [9.543, 4.129, 15.645], [7.96, 7.288, 13.968], [6.278, 10.649, 14.293], [10.305, 2.421, 13.775], [4.628, 7.532, 19.46], [4.775, 2.407, 13.074], [5.584, 5.961, 15.62]]}, "run_times": ["melt and quench of 2 cells with the learned potential PET-MAD, 64 runs (164 atoms): 2,145 to 4,724 s each on 4 vCPUs (AMD EPYC, Intel Xeon).", "r²SCAN relaxation, 127 runs (164 atoms): 98 to 1,416 s each on 16 vCPUs (AMD EPYC, Intel Xeon).", "HSE06 single point, 4 runs (164 atoms): 370 to 740 s each on 16 vCPUs (AMD EPYC, Intel Xeon)."]}